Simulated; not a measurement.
{"formula": "LiNb3Rh4Bi4", "space_group": "I-42m", "property": "band gap", "method": {"name": "HSE06, without phonons or spin–orbit coupling, but for the values that name the coupling", "program": "dft", "known_error": "In our tests on 13 compounds of Ru, Rh or Os without moments, to which it gave under 2.3 eV, HSE06's gap was always wider than the measured one, by 0.35 eV on average."}, "notes": ["The change that spin–orbit coupling makes to the gap is from HSE06 made self-consistent with it.", "Coordinates of k are in the reciprocal axes of the conventional cell."], "values": {"band_gap_eV": 0.96, "gap_type": "indirect", "valence_top_at": "zone-boundary point k = (0.5, 0.5, 0.5)", "conduction_bottom_at": "zone-boundary point k = (0, 0, 1)", "least_direct_gap_eV": 1.48, "least_direct_gap_at": "zone-boundary point k = (0.5, 0.5, 0)", "band_gap_with_spin_orbit_eV": 0.9, "least_direct_gap_with_spin_orbit_eV": 1.4}, "structure": {"cell": {"a": 6.294, "c": 12.488}, "sites": [["Li", "2a", 0, 0, 0], ["Nb", "2b", 0, 0, 0.5], ["Nb", "4d", 0, 0.5, 0.25], ["Rh", "8i", 0.2309, 0.2309, 0.3688], ["Bi", "4c", 0, 0.5, 0], ["Bi", "4e", 0, 0, 0.2331]], "relaxed_in": "r²SCAN", "starting_structure": "a calculated one from the Open Quantum Materials Database"}, "ground_state": {"method": "r²SCAN", "program": "dft", "energy_above_hull_meV_per_atom": 0, "band_gap_eV": 0.61, "band_gap_with_spin_orbit_eV": 0.56, "magnetic_order": "none"}, "run_times": {"this_property": ["HSE06 single point with band energies, 3 runs (12 atoms): from 12 s (16 k-points, bands at 1 k-point) to 80 s (75 k-points, bands at 4 k-points) on 16 vCPUs, summing to 1.9 min.", "HSE06+SOC single point with band energies (12 atoms, 16 k-points, bands at 1 k-point): 2.4 min on 16 vCPUs (Intel Xeon).", "Together these used 68 vCPU-minutes."]}}